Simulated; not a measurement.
{"formula": "PdPtS2", "space_group": "Pmna", "property": "orbital make-up of the electronic states", "method": {"name": "r²SCAN, with Löwdin's projections of the states", "program": "our DFT code", "known_error": "In our tests on 61 crystals, our DFT code and VASP agreed within 0.05 eV on a centre and 1 point on a share nine times in ten, but another choice of orbitals often changes a share by 10 to 60% of itself, and typically moves a centre by 0.1 eV, or by 0.3 for an early metal's d and 0.7 for a metal's p."}, "notes": ["Our DFT code projects the states on free atoms' orbitals, made orthogonal by Löwdin's method, and our own script averages over energy, so counts and shares are approximate.", "A shell's centre is the mean energy of the middle 80% of its filled states, over all its element's atoms, and its marks are the means around their 10% and 90% points. Its count includes its share of the bonds, so a formally empty shell has one too.", "Energies are from the valence-band top, and states are counted down to −12 eV, or −17 for S 3p. A shell may have gaps between its marks, so its centre is a mean and needn't be a level. Weight in a distant band can pull a mark far out, and the centre too.", "The shares of the highest filled and the lowest empty state are means over any states that are degenerate with them. Those within 0.3 eV can differ, since a flatter band nearby can outweigh that state.", "The rest of the states lies in shells that aren't named, such as most elements' outer s, or in no orbital, as between the atoms. Most metals' empty p shells aren't projected on, so their neighbours' counts and shares take in part of that weight.", "These states are calculated without spin–orbit coupling, which would split Pt 5d, and could mix or swap the make-up of the band edges.", "The remaining notes are on the crystal's structure and ground state.", "The ground state's two gaps alone don't show whether spin–orbit coupling has inverted the bands."], "caution": "The crystal's structure or ground state is in some doubt; see the notes after the results.", "values": {"filled_shells": {"Pd 4d": {"electrons_per_atom": 8.9, "centre_eV": -2.74, "lower_mark_eV": -5.6, "upper_mark_eV": -1.1}, "Pt 5d": {"electrons_per_atom": 8.7, "centre_eV": -2.78, "lower_mark_eV": -6.0, "upper_mark_eV": -1.0}, "S 3p": {"electrons_per_atom": 4.4, "centre_eV": -4.27, "lower_mark_eV": -6.7, "upper_mark_eV": -1.0}}, "shares_within_0.3_eV_of_the_valence_band_top_percent": {"Pt 5d": 33, "Pd 4d": 33, "S 3p": 22, "the rest": 12}, "shares_within_0.3_eV_of_the_conduction_band_bottom_percent": {"Pd 4d": 39, "Pt 5d": 28, "S 3p": 10, "the rest": 23}, "shares_of_the_highest_filled_state_percent": {"Pt 5d": 35, "Pd 4d": 34, "S 3p": 18, "the rest": 13}, "shares_of_the_lowest_empty_state_percent": {"Pd 4d": 41, "Pt 5d": 32, "S 3p": 1, "the rest": 26}}, "structure": {"cell": {"a": 6.145, "b": 4.956, "c": 4.927}, "sites": [["Pd", "2a", 0, 0, 0], ["Pt", "2c", 0.5, 0.5, 0], ["S", "4g", 0.25, 0.252, 0.25]], "relaxed_in": "r²SCAN", "starting_structure": "a calculated one, made by putting other elements into a structure from the Materials Project or the Crystallography Open Database and relaxing it with the learned potential PET-OMat"}, "ground_state": {"method": "r²SCAN", "program": "our DFT code", "energy_above_hull_meV_per_atom": 2, "magnetic_order": "none"}, "notes_on_the_results": {"notes": ["The remaining notes are on the crystal's structure and ground state.", "In r²SCAN, a gap as narrow as this crystal's is often half the real one, or less."]}, "run_times": {"this_property": ["Our DFT code, r²SCAN single point with density of states (8 atoms, 180 k-points, 1,089-point k-mesh for the density of states): 14 s on 16 vCPUs (AMD EPYC)."]}}